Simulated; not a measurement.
{"formula": "Ag2ZrS3", "space_group": "Cc", "property": "elastic stiffness", "method": {"name": "r²SCAN, from the stresses under strains of about 1% with the atoms relaxed, at 0 K", "program": "dft", "known_error": "In our tests of r²SCAN on semiconductors and insulators without moments, the bulk modulus was typically 6% from the measured one (167 crystals), and the shear modulus 4%, mostly too high (57)."}, "notes": ["The constants are the independent ones, in Voigt's notation, with x along a and y in the plane of a and b.", "The remaining notes are on the crystal's structure and ground state.", "r²SCAN puts Cu's and Ag's filled d levels too high, so such a compound's gap is typically 0.6 to 1.1 eV too narrow, and can close."], "caution": "Some of these results are doubtful; see the notes after them.", "values": {"bulk_modulus_GPa": null, "shear_modulus_GPa": null, "young_modulus_GPa": null, "poisson_ratio": null, "elastically_stable": null, "elastic_constants_GPa": {"C11": 79.8, "C12": 51.5, "C13": 52.0, "C22": 102, "C23": 57.7, "C33": 107, "C44": 10.9, "C55": 21.6, "C66": 9.8, "C15": 5.5, "C25": 2.0, "C35": 4.6, "C46": -10.0}, "density_g_per_cm3": 5.54}, "structure": {"cell": {"a": 7.174, "b": 11.11, "c": 6.714, "beta": 115.51}, "sites": [["Ag", "4a", 0, 0.0895, 0], ["Ag", "4a", 0.0495, 0.2617, 0.5745], ["Zr", "4a", 0.0154, 0.4142, 0.1461], ["S", "4a", 0.225, 0.4239, 0.9044], ["S", "4a", 0.2346, 0.2329, 0.3243], ["S", "4a", 0.2817, 0.0726, 0.8404]], "relaxed_in": "r²SCAN", "starting_structure": "a calculated one from the Open Quantum Materials Database"}, "ground_state": {"method": "r²SCAN", "program": "dft", "energy_above_hull_meV_per_atom": 56, "magnetic_order": "none"}, "notes_on_the_results": {"notes": ["Hill's mean would give a bulk modulus of 66.5 GPa and a shear modulus of 9.3 GPa. Those may be far off, and don't count as results, since a strain in the proportions ε₄ = 0.9, ε₆ = 1 costs too little to tell whether the crystal is mechanically stable."]}, "run_times": {"this_property": ["r²SCAN relaxation in a fixed cell for the elastic constants, 9 runs (12 atoms, 216 k-points): from 23 s (7 steps) to 1.9 min (8 steps) on 16 vCPUs, summing to 9.2 min.", "r²SCAN single point for the elastic constants (12 atoms, 216 k-points): 5 s on 16 vCPUs (AMD EPYC).", "Together these used 2.5 vCPU-hours."]}}